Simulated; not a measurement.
{"formula": "Pd2Te", "space_group": "I4/mmm", "property": "optical response and colour of a metal", "method": {"name": "r²SCAN", "program": "dft", "known_error": "In our tests on 21 metals, its reflectance near 633 nm missed the measured one by 4 percentage points in the median, but by 19 to 28 in copper, TiN and AuAl₂, and in an earlier test by 38 in VN."}, "notes": ["The spectrum is that of independent particles, without local fields or spin–orbit coupling. The free electrons' damping isn't calculated, but taken as 0.1 eV. The transitions between bands are smeared by 0.1 eV, and their lifetimes, which would smooth peaks and dips, are left out.", "A reflectance is a flat surface's at normal incidence, and the colour is that of its mirror reflection in daylight. They and ε are means over polarisations. The film is free-standing and has that mean ε, and the sunlight is AM1.5G. The sphere is far smaller than the wavelength, and a value for a range is a mean over photon energy.", "The lowest plasmon is taken as the first energy at which ε₁ rises through zero with an ε₂ under 2, or under 5 if that zero is sharp. The strongest peak of energy loss can lie far higher. Over 8 eV ε₁ often grazes zero, so the plasmon can be many eV wide, and another zero could have counted. Its energy hasn't been tested against measurement."], "structure": {"cell": {"a": 3.617, "c": 8.199}, "sites": [["Pd", "4e", 0, 0, 0.3295], ["Te", "2a", 0, 0, 0]], "relaxed_in": "r²SCAN", "starting_structure": "a calculated one from the Alexandria database"}, "values": {"unscreened_plasma_energy_of_free_electrons_eV": 6.73, "least_unscreened_plasma_energy_over_polarisations_eV": 6.55, "polarisation_of_plasmon_and_onset": "none, as they are those of the mean ε", "lowest_plasmon_eV": 15.59, "interband_onset_eV": null, "reflectance_percent": {"450 nm": 55, "550 nm": 58, "633 nm": 57, "650 nm": 56}, "permittivity_at_633_nm": {"ε1": -2.3, "ε2": 22}, "interband_ε2": {"0.5 eV": 23, "0.75 eV": 19, "1 eV": 9.8, "1.25 eV": 6.4, "1.5 eV": 13, "2 eV": 21, "3 eV": 7.6, "5 eV": 6.5}, "plasmonic_quality_−ε1/ε2_at_633_nm": 0.1, "colour_CIELAB": {"L*": 81, "a*": -2, "b*": 3, "C*": 4}, "sunlight_absorbed_by_an_opaque_piece_percent": 37, "daylight_through_a_10_nm_film_percent": 24, "width_of_hyperbolic_range_eV": 0.0, "absorption_of_a_small_sphere_in_water_um2_per_um3": {"400 to 700 nm": 21, "700 to 1350 nm": 7.3}, "mean_interband_ε2_from_800_to_2500_nm": 13}, "ground_state": {"method": "r²SCAN", "program": "dft", "energy_above_hull_meV_per_atom": 106, "magnetic_order": "none"}, "notes_on_the_results": {"notes": ["The free electrons' plasma energy is 6.73 eV (6.5 across c and 7.1 along c). The mean ε₁ first rises through zero at 1.47 eV, but with an ε₂ of 13 that is too damped to count as a plasmon. The lowest zero that is sharp, or has little loss, is the plasmon at 15.59 eV.", "Up to 8 eV, the mean ε₂ of the transitions between bands has local peaks of 21 at 1.9 eV and 11 at 3.8 eV. It is already over 1 at 0.3 eV, the lowest energy that is looked at, so no onset is given. A clear window, in which it stays under 1 just above the plasmon, is looked for only where the plasmon lies under 5 eV.", "At 633 nm, depending on the polarisation, it reflects 56% across c and 60% along c, a contrast of 4 points.", "Between 0.5 and 5 eV, a small sphere of it in water absorbs with its most prominent peak at 3.08 eV, where its cross-section for each volume is 41 μm² per μm³ and ε is −2.7 + 7.9i for the polarisation that absorbs most. By 5 eV that cross-section has risen further, to 62. The sphere's plasmon needs ε₁ near −3.5 and a small ε₂.", "From 4.73 eV to 6.21 eV, ε₁ is negative for one polarisation and positive for another, and that is the widest of several such stretches. But to count as hyperbolic it has to be larger in size than ε₂ in both, and no such range is 0.05 eV wide. Within that stretch it comes nearest at 5.48 eV, where ε is −1.4 + 6.0i across c and 2.3 + 8.2i along c.", "The remaining notes are on the crystal's structure and ground state.", "Another structure of this formula, one from Alexandria in space group Pnma, lies 76 meV per atom below the crystal."]}, "run_times": {"this_property": ["r²SCAN single point with independent-particle optics (3 atoms, 1,152 k-points, 288-point k-mesh for the optics, 54 bands, k·p interpolation between the k-points): 25 s on 4 vCPUs (AMD EPYC)."]}}